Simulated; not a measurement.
{"film": "amorphous InGaZnO₄ of low density (4.75 g/cm³)", "defect": "an oxygen vacancy", "method": "Plane-wave PAW DFT in VASP 6.6.1, with the potentials In_d, Ga_d_GW, Zn, O and H, at 450 eV, in a periodic amorphous cell of about 72 metal atoms, made self-consistent at the one k-point (¼, ¼, ¼). Each run begins with a rough one in PBEsol, which in a charged cell gives a BRMIX warning, as it starts from neutral atoms. Every run is a single point at a structure that r²SCAN relaxed in our DFT code, in a cell that a learned potential had quenched. A defect's structure is a minimum from a search about one site. It needn't be the lowest there, nor its charge the stable one. The cell has one defect for about 100 O, and a uniform background cancels any charge. Its O are matched to the perfect film's by the least movement, which also names any vacant site, and a distance from the defect is from the nearest of that site and its H. The O K edge is the absorption of X-rays by one O's 1s electron, in the dipole approximation, as the mean of three polarisations. The cell is made self-consistent, without spin, with a whole 1s electron or half of one taken from that O and from the cell, in the meta-GGA r²SCAN or LAK. With that density held, the empty levels are found at four special k-points. A line's energy is its level, plus the cost in total energy of the whole hole in the same functional, plus one constant for each method, which puts crystalline ZnO's highest peak at 537.6 eV, the median of seven published spectra, which span 1.1 eV. Lines are Gaussians, 1 eV wide at half height, and there are no vibrations or excitations of a second electron. Everything is for 528 to 548 eV. The edge is where the cross-section first reaches 0.25 Mb, the mean energy is weighted by it, and a peak is a maximum that stands out by 3% of the highest. An initial-state shift is the depth of r²SCAN's 1s level with no hole, less the mean in the perfect cell. For that, the levels of the half of the atoms that lie furthest from the defect are aligned with the perfect cell's. The O is the hydroxyl's, or at a vacancy the one within 4 Å whose level the vacancy changes most, up or down. It's compared with the O at the same site of the perfect film. A film's spectrum would be the mean over all its O. In, Ga and Zn count as bonded to O within 2.65, 2.35 and 2.5 Å, and to H within 2.45, 2.2 and 2.25, and H to O within 1.3.", "film's_making": "The film is modelled by 8 cubic, periodic and stoichiometric cells of 168 atoms, with no surface and no hydrogen of their own. A learned potential cooled each from a melt, at 10 K/ps from 1,900 to 700 K, in a swollen box that it then released, which left it less dense, with wider voids. r²SCAN relaxed the cells to zero pressure, though a cube keeps a shear stress of about 1 GPa, and aged them: it put a vacancy (neutral, and +2) or a proton at each O, or a hydride beside each metal atom, relaxed, undid that and relaxed again, and kept any form that was over 0.04 eV lower with no O–O or metal–metal bond. A wider search can still find lower ones. A sputtered or ALD film isn't made so, and its structure may differ.", "known_errors": "At three sites in r²SCAN with a whole hole, a 3×3×3 mesh in place of the four k-points changed the cross-section by 1% on average, and moved the edge and peaks by at most 0.1 eV, though a faint peak can come or go. No larger cell was tried, and no second code has repeated a spectrum.", "lab_check": "Six measured peaks of crystalline β-Ga₂O₃, In₂O₃ and Mg(OH)₂ were compared with our nearest ones. On the scale that we had fixed beforehand, from the highest peaks of ZnO and MgO, r²SCAN's with a whole hole were 1.0 eV off on average, or 30% of the peaks' spacing, which misses our bar of 15%. That matched different peaks of MgO, so after seeing the spectra we set the scale here on ZnO alone. On it the miss is 0.5 eV (15%) with a whole hole in either functional, which is no fresh test. Half a hole does as well on the oxides, but gives no separate first peak in the hydroxide. The heights weren't checked, and we found no measured spectrum of a film like these or of a defect.", "series": "O K edges: oxygen vacancies in amorphous InGaZnO₄ of low density (4.75 g/cm³)", "cell": {"name": "cell 6, site 152", "atoms_with_no_defect": "In24 Ga24 Zn24 O96", "side_Å": 13.84, "film's_density_g/cm³": 4.75}, "charge": "0", "metals_about_the_vacant_site_in_the_perfect_film": "InGa", "atoms_within_4_Å_of_the_defect_or_described_below,_by_their_numbers_in_this_cell,_xyz_in_Å": "the vacant site: 0.00 0.00 0.00; In 19: -0.72 -1.40 0.32; Ga 33: -0.72 1.01 -1.06; O 152: 1.80 0.20 2.28; O 100: 0.92 -2.61 0.99; O 157: 0.52 1.39 -2.57; O 155: -0.72 2.83 -0.68; O 97: -0.54 -2.76 -1.37; In 10: 2.56 -1.40 1.27; O 89: -2.38 1.06 -1.92; O 137: 2.03 -1.20 -2.48; O 126: -1.74 -2.16 2.10; Zn 62: 2.06 2.03 2.21; Ga 43: 1.28 0.08 -3.59; Zn 60: 0.61 -2.52 -2.86", "about_this_form": ["The perfect film here is a lower form of the cell, to which the search for this defect led."], "O": "atom 152", "is": "the most changed O within 4 Å", "neighbours_(and_how_many_O_each_metal_has)": "Zn at 1.85 Å (3 O), Zn at 1.93 Å (4 O), In at 2.04 Å (4 O)", "from_the_defect_Å": 2.91, "in_the_perfect_film": "Zn at 1.84 Å (3 O), Zn at 1.91 Å (4 O), In at 2.02 Å (4 O)", "moved_from_there_Å": 0.19, "initial-state_shift_in_r²SCAN_eV": 0.39, "of_which_the_change_from_the_perfect_film_eV": 0.29, "absorption_in_the_perfect_film": {"cross-section_in_Mb_at_every_0.5_eV_from_528_eV": {"r²SCAN, whole hole": "0.00 0.00 0.00 0.00 0.00 0.04 0.13 0.18 0.27 0.55 0.83 0.93 1.01 1.08 0.96 0.81 0.72 0.60 0.64 0.70 0.58 0.51 0.47 0.42 0.39 0.39 0.39 0.38 0.39 0.43 0.47 0.49 0.49 0.45 0.41 0.36 0.33 0.33 0.36 0.38 0.40", "r²SCAN, half a hole": "0.00 0.00 0.00 0.00 0.01 0.05 0.15 0.22 0.27 0.44 0.61 0.76 0.90 1.07 1.15 1.06 0.88 0.80 0.92 0.90 0.79 0.70 0.59 0.53 0.50 0.48 0.47 0.47 0.49 0.50 0.53 0.56 0.56 0.51 0.45 0.40 0.38 0.40 0.41 0.42 0.43", "LAK, whole hole": "0.00 0.00 0.00 0.00 0.01 0.07 0.14 0.20 0.39 0.70 0.88 0.98 1.08 0.95 0.77 0.75 0.65 0.57 0.66 0.65 0.55 0.49 0.44 0.40 0.38 0.38 0.38 0.38 0.40 0.43 0.45 0.47 0.45 0.41 0.36 0.33 0.32 0.33 0.36 0.38 0.40"}, "peaks_in_eV_(and_Mb)": {"r²SCAN, whole hole": "534.5 (1.08), 537.4 (0.70), 543.7 (0.50)", "r²SCAN, half a hole": "534.9 (1.15), 537.2 (0.94), 543.8 (0.56)", "LAK, whole hole": "534.0 (1.08), 537.2 (0.68), 543.6 (0.47)"}, "edge_eV": {"r²SCAN, whole hole": 531.94, "r²SCAN, half a hole": 531.86, "LAK, whole hole": 531.7}, "mean_energy_eV": {"r²SCAN, whole hole": 538.48, "r²SCAN, half a hole": 538.73, "LAK, whole hole": 538.33}}, "absorption_with_the_defect": {"cross-section_in_Mb_at_every_0.5_eV_from_528_eV": {"r²SCAN, whole hole": "0.00 0.00 0.00 0.00 0.00 0.02 0.09 0.18 0.26 0.50 0.77 1.02 1.31 1.26 0.94 0.78 0.69 0.58 0.58 0.63 0.57 0.49 0.45 0.41 0.38 0.37 0.38 0.42 0.42 0.43 0.46 0.49 0.47 0.41 0.36 0.33 0.31 0.32 0.34 0.37 0.40", "r²SCAN, half a hole": "0.00 0.00 0.00 0.00 0.00 0.03 0.11 0.22 0.27 0.39 0.57 0.85 1.16 1.23 1.16 1.06 0.92 0.81 0.85 0.85 0.77 0.68 0.58 0.51 0.47 0.46 0.48 0.51 0.51 0.52 0.53 0.55 0.53 0.46 0.40 0.37 0.36 0.37 0.39 0.41 0.43", "LAK, whole hole": "0.00 0.00 0.00 0.00 0.00 0.04 0.13 0.19 0.34 0.63 0.88 1.20 1.28 1.00 0.78 0.71 0.63 0.54 0.57 0.60 0.53 0.46 0.43 0.41 0.38 0.36 0.39 0.42 0.41 0.43 0.44 0.45 0.42 0.37 0.33 0.31 0.31 0.32 0.35 0.37 0.40"}, "peaks_in_eV_(and_Mb)": {"r²SCAN, whole hole": "534.2 (1.35), 537.5 (0.63), 543.5 (0.49)", "r²SCAN, half a hole": "534.4 (1.24), 537.2 (0.87), 543.5 (0.55)", "LAK, whole hole": "533.8 (1.31), 537.4 (0.60), 543.4 (0.45)"}, "edge_eV": {"r²SCAN, whole hole": 531.97, "r²SCAN, half a hole": 531.82, "LAK, whole hole": 531.76}, "mean_energy_eV": {"r²SCAN, whole hole": 538.35, "r²SCAN, half a hole": 538.59, "LAK, whole hole": 538.22}}, "change_from_the_perfect_film_eV": {"edge": {"r²SCAN, whole hole": 0.03, "r²SCAN, half a hole": -0.04, "LAK, whole hole": 0.06}, "mean energy": {"r²SCAN, whole hole": -0.13, "r²SCAN, half a hole": -0.14, "LAK, whole hole": -0.11}}, "run_times": ["r²SCAN ground state, with core levels and field gradients, in VASP, 2 runs (167 to 168 atoms): 655 to 736 s each on 16 vCPUs (AMD EPYC).", "r²SCAN single point with a core hole, and its absorption at that density, in VASP, 2 runs (167 to 168 atoms): 2,150 to 2,774 s each on 16 vCPUs (Intel Xeon).", "r²SCAN single point with half a core hole, and its absorption at that density, in VASP, 2 runs (167 to 168 atoms): 2,908 to 3,138 s each on 16 vCPUs (AMD EPYC, Intel Xeon).", "LAK single point with a core hole, and its absorption at that density, in VASP, 2 runs (167 to 168 atoms): 2,400 to 4,620 s each on 16 vCPUs (AMD EPYC).", "LAK ground state, with core levels and field gradients, in VASP, 2 runs (167 to 168 atoms): 623 to 1,208 s each on 16 vCPUs (AMD EPYC, Intel Xeon)."]}